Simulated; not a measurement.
{"formula": "MoRh6Pt2", "space_group": "C2/m", "property": "optical response and colour of a metal", "method": {"name": "r²SCAN", "program": "dft", "known_error": "In our tests on 21 metals, its reflectance near 633 nm missed the measured one by 4 percentage points in the median, but by 19 to 28 in copper, TiN and AuAl₂, and in an earlier test by 38 in VN."}, "notes": ["The spectrum is that of independent particles, without local fields or spin–orbit coupling. The free electrons' damping isn't calculated, but taken as 0.1 eV. The transitions between bands are smeared by 0.1 eV, and their lifetimes, which would smooth peaks and dips, are left out.", "A reflectance is a flat surface's at normal incidence, and the colour is that of its mirror reflection in daylight. They and ε are means over polarisations. The film is free-standing and has that mean ε, and the sunlight is AM1.5G. The sphere is far smaller than the wavelength, and a value for a range is a mean over photon energy.", "The lowest plasmon is taken as the first energy at which ε₁ rises through zero with an ε₂ under 2, or under 5 if that zero is sharp. The strongest peak of energy loss can lie far higher. Over 8 eV ε₁ often grazes zero, so the plasmon can be many eV wide, and another zero could have counted. Its energy hasn't been tested against measurement."], "structure": {"cell": {"a": 8.585, "b": 3.85, "c": 8.138, "beta": 108.11}, "sites": [["Mo", "2a", 0, 0, 0], ["Rh", "4i", 0.0008, 0, 0.3302], ["Rh", "4i", 0.335, 0, 0.1107], ["Rh", "4i", 0.3382, 0, 0.4485], ["Pt", "4i", 0.3353, 0, 0.7786]], "relaxed_in": "r²SCAN", "starting_structure": "a calculated one from the Alexandria database"}, "values": {"unscreened_plasma_energy_of_free_electrons_eV": 4.67, "least_unscreened_plasma_energy_over_polarisations_eV": 4.54, "polarisation_of_plasmon_and_onset": "none, as they are those of the mean ε", "lowest_plasmon_eV": 9.13, "interband_onset_eV": null, "reflectance_percent": {"450 nm": 73, "550 nm": 76, "633 nm": 77, "650 nm": 78}, "permittivity_at_633_nm": {"ε1": -29, "ε2": 39}, "interband_ε2": {"0.5 eV": 239, "0.75 eV": 144, "1 eV": 100, "1.25 eV": 72, "1.5 eV": 60, "2 eV": 37, "3 eV": 20, "5 eV": 4.8}, "plasmonic_quality_−ε1/ε2_at_633_nm": 0.74, "colour_CIELAB": {"L*": 90, "a*": 0, "b*": 2, "C*": 2}, "sunlight_absorbed_by_an_opaque_piece_percent": 21, "daylight_through_a_10_nm_film_percent": 9, "width_of_hyperbolic_range_eV": 0.0, "absorption_of_a_small_sphere_in_water_um2_per_um3": {"400 to 700 nm": 6.9, "700 to 1350 nm": 1.7}, "mean_interband_ε2_from_800_to_2500_nm": 112}, "ground_state": {"method": "r²SCAN", "program": "dft", "energy_above_hull_meV_per_atom": 43, "magnetic_order": "none"}, "notes_on_the_results": {"notes": ["The free electrons' plasma energy is 4.67 eV (4.8 at 8° from a, 4.6 nearly perpendicular to the ab plane and 4.5 along b). With the transitions between bands, the lowest plasmon lies at 9.13 eV, where the mean ε₁ rises through zero and ε₂, with the free electrons' part, is 2.0.", "The mean ε₂ of the transitions between bands is already over 1 at 0.3 eV, the lowest energy that is looked at, so no onset is given. A clear window, in which it stays under 1 just above the plasmon, is looked for only where the plasmon lies under 5 eV.", "At 633 nm, depending on the polarisation, the reflectance runs from 76 to 78%, a contrast of 2 points.", "The absorption of a small sphere of it in water has no strong, clear peak between 0.5 and 5 eV, but rises to 75 μm² per μm³ by 5 eV. The sphere's plasmon needs ε₁ near −3.5 and a small ε₂.", "The remaining notes are on the crystal's structure and ground state.", "The crystal lies 43 meV per atom above another structure of this formula, one from our own calculations in space group Fmm2."]}, "run_times": {"this_property": ["r²SCAN single point with independent-particle optics (9 atoms, 576 k-points, 144-point k-mesh for the optics, 163 bands, k·p interpolation between the k-points): 58 s on 16 vCPUs (AMD EPYC)."]}}